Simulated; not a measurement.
{"formula": "SrCrF5", "space_group": "C2/c", "property": "effective masses", "method": {"name": "r²SCAN+U without spin–orbit coupling or phonons, as the bare bands' conductivity masses, averaged over each edge's carriers at 300 K", "program": "The DFT code and BoltzTraP2 26.3.1"}, "notes": ["A carrier's mass is the harmonic mean over directions.", "The distance to the next band is the least at one k-point, among the states within 0.1 eV of the edge.", "The moments are held in their order, which a real crystal may have lost at 300 K. Another order, even of nearly the same energy, can halve or double a heavy mass.", "Values are capped at 50 mₑ. A heavier mass is only rough, and the interpolation's noise can make it far too light.", "These masses can depend strongly on the U, and with the same U two codes differed by a quarter in one of our tests. Real carriers in such a crystal may hop as small polarons, which are left out.", "Coordinates of k are in the reciprocal axes of the conventional cell.", "The remaining notes are on the crystal's structure and ground state.", "In our tests on five chlorides and bromides, the gap in r²SCAN with a U was up to 1.5 eV too narrow. We have tested no fluoride, whose gap may be several eV too narrow.", "r²SCAN+U can choose the wrong magnetic order, or give one to a crystal that really has none."], "caution": "Some of these results are doubtful; see the notes after them.", "values": {"electron_mass_mₑ": 2.1, "electron_masses_by_direction_mₑ": {"along c": 0.75, "along b": 14, "normal to the bc plane": "over 50"}, "electron_density_of_states_mass_mₑ": 7.2, "effective_density_of_conduction_states_at_300_K_per_cm3": 4.9e+20, "conduction_bottom_at": "zone-boundary point k = (1, 0, 0)", "distance_to_the_next_conduction_band_of_its_spin_eV": 0.91, "hole_mass_mₑ": 30, "hole_masses_by_direction_mₑ": {"along a": 16, "along b": 26, "normal to the ab plane": "over 50"}, "hole_density_of_states_mass_mₑ": 20, "effective_density_of_valence_states_at_300_K_per_cm3": 2.2e+21, "valence_top_at": "zone-boundary point k = (1, 0, 0)", "distance_to_the_next_valence_band_of_its_spin_eV": 0.1}, "structure": {"cell": {"a": 9.304, "b": 6.719, "c": 7.722, "beta": 114.6}, "sites": [["Sr", "4e", 0, 0.4531, 0.25], ["Cr", "4a", 0, 0, 0], ["F", "4e", 0, 0.0628, 0.25], ["F", "8f", 0.0124, 0.282, 0.9723], ["F", "8f", 0.2209, 0.0203, 0.613]], "relaxed_in": "r²SCAN+U (U = 1 eV on Cr)", "starting_structure": "a calculated one from the Alexandria database"}, "ground_state": {"method": "r²SCAN+U", "program": "dft", "energy_above_hull_meV_per_atom": 25, "magnetic_order": "antiferromagnetic"}, "notes_on_the_results": {"notes": ["Electrons, whose edge lies at the zone-boundary point k = (1, 0, 0): 0.75 mₑ along c, 14.2 along b and 330 normal to the bc plane, with a harmonic mean of 2.12. Their density-of-states mass, with all bands and valleys, is 7.21 mₑ. At the edge's own wavevector, the next band of its spin lies 1.00 eV higher. Among the states within 0.1 eV of the edge, that vertical distance falls to about 0.91 eV.", "Holes, whose edge lies at the zone-boundary point k = (1, 0, 0): 16.2 mₑ along a, 25.5 along b and 4500 normal to the ab plane, with a harmonic mean of 29.6. Their density-of-states mass, with all bands and valleys, is 19.6 mₑ. At the edge's own wavevector, the next band of its spin lies 0.20 eV lower. Among the states within 0.1 eV of the edge, that vertical distance falls to about 0.10 eV.", "The remaining notes are on the crystal's structure and ground state.", "The crystal lies 25 meV per atom above another structure of this formula, one built by analogy with a form of BaCrF₅, in space group P2_12_12_1.", "In rougher runs, whose k-points may differ, another magnetic order has nearly the lowest one's energy, and a gap in r²SCAN+U that is about 0.4 eV narrower."], "on_the_method": {"known_error": "We have no test on magnets or on bands as narrow as its holes', whose masses depend strongly on the functional and the U, and whose real carriers often hop as small polarons."}}, "run_times": {"this_property": ["r²SCAN+U single point with band energies, 6 runs (14 atoms, 196 k-points, spin-polarised): from 17 s (bands at 1 k-point) to 46 s (bands at 320 k-points) on 16 vCPUs (AMD EPYC), summing to 3.5 min.", "BoltzTraP2, band interpolation and Boltzmann transport (14 atoms, 6 bands, 659 irreducible k-points): 10 s on 4 vCPUs (AMD EPYC).", "Together these used 56 vCPU-minutes."]}}